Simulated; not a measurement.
{"property": "capture of carriers at a defect's level", "host": "wurtzite ZnO", "formula": "ZnO", "space_group": "P6_3mc", "defect": "Al on a site of Zn next to N on a site of O", "symbol": "Al_Zn–N_O", "level": "(+1/0)", "series": ["Capture at the levels of Al_Zn–N_O in wurtzite ZnO", "Capture at the (+1/0) level of Al_Zn in wurtzite ZnO, alone and with a neighbouring defect", "Capture at the (+1/0) level of N_O in wurtzite ZnO, alone and with a neighbouring defect"], "method": "Every value is calculated by DFT, and not measured, in our plane-wave PAW DFT code. Each is under its method's name: the screened hybrid HSE06; DD-r²SCAN, which is r²SCAN with a share of 1/ε∞ = 0.229 of unscreened exact exchange; the middle-range hybrid HISS; or plain r²SCAN, whose gap is too narrow. The cell has 140 sites, on r²SCAN's lattice, with one mean-value k-point and smooth cutoffs centred on 510 eV (HSE06 and HISS) and 540 eV (DD-r²SCAN and r²SCAN). Each charge's start came from a search of many sites, shapes and spins in r²SCAN and HSE06, on an earlier build. HSE06 relaxed those starts. To find two states that a downhill path joins, one charge's structure is then given the other charge and relaxed. Each method relaxed both states at those spins, and followed each along the line through the minima, with closed shells kept unpolarised. Lower electronic states were searched for at both minima's structures, and not at the other points. The points take a looser SCF tolerance than the default, which moved a test's energy by under 0.2 meV. Where the carrier leaves its orbital on the defect, the difference of the two curves is extended as a straight line. Levels have Kumagai and Oba's correction (Phys. Rev. B 89, 195205), and count from that method's own band edges. The ions beyond the cell are added, as a second vibration that a point charge displaces, to the relaxation energies, Huang–Rhys factors, light, barriers and cross-sections. Cross-sections follow Alkauskas, Yan and Van de Walle (Phys. Rev. B 90, 075202), on each method's anharmonic curves. All take HSE06's electron–phonon coupling with the bands within 26 meV of the edge, uncorrected for the cell's charge, and a point charge's Sommerfeld factor at HSE06's harmonic mean mass. That analysis is by our own code. There is no spin–orbit coupling, dispersion term, vibrational entropy or narrowing of the gap by vibrations.", "lab_check": {"result": "This kind missed most of the marks that were set before it was compared with measurements. Only its levels passed. The figures are HSE06's, mostly for Si, Ge and GaN, and no gate oxide or silicon nitride was checked.", "levels": "Passed in HSE06 and DD-r²SCAN, and missed in the other two. 55 of 57 were found, and missed by 0.13 eV on average (10% of the gap), and by up to 0.67. DD-r²SCAN's missed by 0.13, HISS's by 0.18 and r²SCAN's by 0.28. Differences within a host missed by 0.14 eV, which is 90% of their mean size, though those over 0.2 eV had the right sign in 93% of pairs. The only three in oxides (Ga₂O₃ and ZnO) were all about 0.4 eV too shallow (34 to 71% of their depth). HSE06's gaps of GaN and AlN are 8% too narrow, and the other hybrids' 5 to 16% too wide. Oxides' gaps may be further off.", "relaxation_energies": "Missed. 20 were too large by 0.17 eV on average (53% of the measured mean), as an offset and not a factor, and the other hybrids' were larger still. In GaN about 0.07 eV of that comes from how the measured ones are defined. Changes within a host were good to 28%, and those over 0.1 eV had the right sign in 96% of pairs. Ten phonon energies were 37% too low, largely as they leave out the ions beyond the cell.", "light": "Missed. All 16 energies were too low, by 0.45 eV on average (17%; DD-r²SCAN's missed by 12% and HISS's by 11%) and by up to 1.3 in ZnO, though changes over 0.2 eV within a host all had the right sign. Ten widths in GaN were within 11% on average, but their order was unreliable.", "cross_sections": "Missed badly. 30 of 44 got a value. The 16 that release under three times their relaxation energy were off by a median factor of 10, and by up to 10⁵. The other 14 were off by a median factor of about 6,000, and by up to 10¹⁰ or more, nearly all too low, as were all 7 at attractive centres.", "barriers": "Missed. The cross-sections' own had a value for only 11, which missed by 0.02 eV on average, or as much as their size. Of the 16 classical barriers on the curves, 8 were under 0.1 eV, and the rest were 0.12 to 2.3 eV. So a high barrier or a small cross-section here doesn't show that the real capture is slow."}, "known_error": "A random sample, of 69 levels of 25 defects, was repeated in HSE06 in a cell about twice as large, at one k-point. In gaps over 2 eV the levels moved by 0.3% of the gap on average, the relaxation energies by 1.5% of their mean and the barriers by 5% of theirs. In narrower gaps those were 1.3%, 7% and 27%, the last mostly in a few cases. Cross-sections typically moved under twofold, but at worst by over 10⁵ (in Ge). By the later, fuller set of those repeats, about one in nine distances between the minima, and one in seven Huang–Rhys factors, moved by 10% or more. Searching 26 crossings in all coordinates changed their barriers by about 20% of their mean, and lowered 5 by over 0.1 eV. In a small cell, VASP's HSE06 repeated 172 sums of the two relaxation energies to 0.3% of their mean in the wider gaps, and to 0.5% in the narrower. In one more it ended in another electronic state, and was 55% higher. A barrier that rests on an extended curve is rough. Searching 61 defects again, with three times the random moves, found a lower state at 7 of their 183 stable charges (4%).", "definitions": "Q is the mass-weighted distance along the straight line from the higher charge's minimum (x = 0) to the lower's (x = 1). A charge's relaxation energy is its energy at the other's structure above its own minimum. Its phonon energy is from the cell's curvature along Q about that minimum, and its Huang–Rhys factor counts the phonons in its relaxation. A barrier on the curves is the least classical energy at which the two states meet, with the carrier at its band's edge. Tunnelling or a crossing off the line can make a real activation energy far lower, and a repulsive centre's field adds to it. Marcus's is (released − λ)²/4λ, for the mean relaxation energy λ, where the two are within twofold. A capture is inverted if it releases more than the final charge's relaxation energy. Light's energies are vertical ones, between the level and that band's edge. They're given where they lie in the gap and both charges keep the carrier on the defect, and don't show that it glows. A width is at half height, for a Gaussian. It takes one vibration along the line for all those in the cell, and so is narrower than they would give wherever soft and stiff ones both take part. A cross-section is for direct capture by many phonons alone, into one final structure, and is the coefficient over √(3kT/m), with the density-of-states mass. It leaves out capture through excited or hydrogen-like states, other vibrations, Auger capture and light, so a real one can be far larger. The carrier is taken to be in its band, though many oxides trap holes by themselves. A host's atom between the sites, with an empty site beside it, has sometimes just swung aside by about 1 Å, with its bonds whole. A small v is a vacancy.", "notes_with_values_in_HSE06_unless_they_name_another_method": ["Some of these results are doubtful; see the notes after them."], "band_gap_eV": {"HSE06": 2.54, "DD-r²SCAN": 3.35, "HISS": 3.46, "r²SCAN": 1.26}, "level_above_valence_band_eV": {"HSE06": 0.62, "DD-r²SCAN": 1.15, "HISS": 1.19, "r²SCAN": -0.05}, "distance_between_the_minima_u½Å": {"HSE06": 2.25, "DD-r²SCAN": 2.43, "HISS": 2.61, "r²SCAN": 1.54}, "longest_move_of_an_atom_Å": {"HSE06": 0.17, "DD-r²SCAN": 0.2, "HISS": 0.24, "r²SCAN": 0.08}, "part_of_each_relaxation_energy_from_ions_beyond_the_cell_eV": 0.21, "states": [{"charge": 1, "net_spin_μB": 1, "structure_in_HSE06": "One N lies on a 4-fold site of O, with 1 Al at 1.87 Å and 3 Zn at 1.99 to 2.15 Å. One Al lies on a 4-fold site of Zn, with 3 O at 1.79 Å and 1 N at 1.87 Å. Those two atoms are 1.87 Å apart.", "relaxation_is_a_rough_one_from_an_extended_curve_in": "r²SCAN", "relaxation_energy_eV": {"HSE06": 0.69, "DD-r²SCAN": 0.79, "HISS": 0.9, "r²SCAN": 0.38}, "phonon_energy_meV": {"HSE06": 28, "DD-r²SCAN": 28, "HISS": 28, "r²SCAN": 24}, "Huang_Rhys_factor": {"HSE06": 20.0, "DD-r²SCAN": 24.0, "HISS": 28.0, "r²SCAN": 10.0}}, {"charge": 0, "net_spin_μB": 0, "structure_in_HSE06": "One N lies on a 4-fold site of O, with 1 Al at 1.80 Å and 3 Zn at 1.94 to 1.95 Å. One Al lies on a 4-fold site of Zn, with 1 N at 1.80 Å and 3 O at 1.81 to 1.82 Å. Those two atoms are 1.80 Å apart.", "relaxation_energy_eV": {"HSE06": 0.86, "DD-r²SCAN": 0.99, "HISS": 1.14, "r²SCAN": 0.48}, "phonon_energy_meV": {"HSE06": 35, "DD-r²SCAN": 36, "HISS": 38, "r²SCAN": 31}, "Huang_Rhys_factor": {"HSE06": 22.0, "DD-r²SCAN": 25.0, "HISS": 27.0, "r²SCAN": 12.0}}], "electron_capture": {"reaction": "Al_Zn–N_O(+1) + e⁻ → Al_Zn–N_O(0)", "centre": "attractive", "energy_released_eV": {"HSE06": 1.92, "DD-r²SCAN": 2.2, "HISS": 2.28, "r²SCAN": 1.31}, "Marcus's_barrier_eV": {"HSE06": 0.43, "DD-r²SCAN": 0.48, "HISS": 0.38, "r²SCAN": 0.46}, "emitted_light_eV": {"HSE06": 1.06, "DD-r²SCAN": 1.21, "HISS": 1.13, "r²SCAN": 0.84}, "its_width_at_0_K_eV": {"HSE06": 0.45, "DD-r²SCAN": 0.48, "HISS": 0.5, "r²SCAN": 0.37}, "absorbed_light_that_frees_the_carrier_eV": {"DD-r²SCAN": 2.99, "HISS": 3.18}, "doubts_on_the_cross_section": "With the coupling at Al_Zn–N_O(+1) instead, HSE06 gives 1.2e-20 cm². An attractive centre often captures much faster through its hydrogen-like states.", "direct_multiphonon_cross_section_at_300_K_cm²": {"HSE06": 2.2e-18, "DD-r²SCAN": 6.7e-19, "HISS": 4.4e-18, "r²SCAN": 3.2e-18}, "its_range_among_the_hybrids_in_decades": 0.8, "in_HSE06": {"coupling_eV_per_u½Å": 0.0072, "coupling_taken_at": "Al_Zn–N_O(0)", "Sommerfeld_factor_at_300_K": 8.9, "coefficient_at_300_K_cm³_per_s": 5.1e-11, "cross_section_cm²": {"150 K": 4.1e-19, "450 K": 8.3e-18}, "its_activation_energy_near_300_K_eV": 0.08}}, "hole_capture": {"reaction": "Al_Zn–N_O(0) + h⁺ → Al_Zn–N_O(+1)", "centre": "neutral", "energy_released_eV": {"HSE06": 0.62, "DD-r²SCAN": 1.15, "HISS": 1.19, "r²SCAN": -0.05}, "barrier_rests_on_an_extended_curve_in": "DD-r²SCAN, HISS and r²SCAN", "barrier_on_the_curves_eV": {"HSE06": 0.0, "DD-r²SCAN": 0.06, "HISS": 0.03}, "Marcus's_barrier_eV": {"HSE06": 0.01, "DD-r²SCAN": 0.02, "HISS": 0.01, "r²SCAN": 0.14}, "emitted_light_eV": {"DD-r²SCAN": 0.36, "HISS": 0.28}, "absorbed_light_that_frees_the_carrier_eV": {"HSE06": 1.48, "DD-r²SCAN": 2.14, "HISS": 2.33, "r²SCAN": 0.42}, "direct_multiphonon_cross_section_at_300_K_cm²": {"HSE06": 3.7e-15, "DD-r²SCAN": 1.1e-15, "HISS": 2.2e-15, "r²SCAN": 6.8e-18}, "its_range_among_the_hybrids_in_decades": 0.5, "in_HSE06": {"coupling_eV_per_u½Å": 0.014, "coupling_taken_at": "Al_Zn–N_O(+1)", "Sommerfeld_factor_at_300_K": 1.0, "coefficient_at_300_K_cm³_per_s": 3.3e-08, "cross_section_cm²": {"150 K": 5.9e-15, "450 K": 2.6e-15}, "its_activation_energy_near_300_K_eV": -0.02}}, "agreement_between_methods": {"the_level_lies": {"in the gap's lower half": "HSE06, DD-r²SCAN and HISS", "outside the gap": "r²SCAN"}, "the_lower_barrier_on_the_curves_is": {"the hole's": "HSE06, DD-r²SCAN, HISS and r²SCAN"}, "the_electron's_capture_is": {"inverted": "HSE06, DD-r²SCAN, HISS and r²SCAN"}, "the_hole's_capture_is": {"not inverted": "HSE06 and r²SCAN", "inverted": "DD-r²SCAN and HISS"}, "range_of_λ_among_the_hybrids_as_percent_of_its_mean": 28}, "atoms_in_HSE06": {"orbital_that_takes_the_carrier": "By Löwdin's projections at x = 0.5 and one k-point, which can make like atoms differ, it has 59% on N1 (mostly p), 6% on Zn3 (mostly d) and 6% on O5 (mostly p), and 3% on the half of the atoms that is furthest from the defect.", "bonds_and_near_distances_that_change_most_Å_from_+1_to_0": ["Zn3–N1 2.153 → 1.949", "Zn3–O7 1.933 → 2.006", "O6–Zn3 1.935 → 2.005", "O5–Zn3 1.947 → 2.014", "N1–Al1 1.867 → 1.804", "O5–Zn4 2.025 → 1.965"], "columns": "atom | place at x = 0, in Å from the defect's middle | move to x = 1, in Å | moments at x = 0 and 1, in μB | Bader charges likewise", "nearest_atoms": ["N1 | 0.00 0.89 -0.28 | 0.00 0.01 -0.04 | 0.62 0.00 | -1.43 -1.84", "Al1 | 0.00 -0.89 0.28 | 0.00 0.08 -0.02 | 0.03 0.00 | 2.53 2.53", "O1 | 1.48 -1.72 -0.31 | -0.01 0.00 0.00 | 0.00 0.00 | -1.48 -1.47", "O2 | -1.48 -1.72 -0.31 | 0.01 0.00 0.00 | 0.00 0.00 | -1.48 -1.47", "O3 | 0.00 -0.86 2.06 | 0.00 -0.01 0.01 | 0.02 0.00 | -1.47 -1.47", "Zn1 | 1.62 1.95 0.20 | -0.07 -0.02 0.03 | 0.03 0.00 | 1.27 1.24", "Zn2 | -1.63 1.95 0.19 | 0.07 -0.03 0.04 | 0.04 0.00 | 1.28 1.24", "Zn3 | -0.01 1.09 -2.42 | 0.01 -0.06 0.16 | 0.08 0.00 | 1.30 1.24", "O4 | -1.61 1.96 2.18 | -0.02 0.02 0.06 | 0.04 0.00 | -1.29 -1.31", "O5 | 0.00 -0.79 -2.93 | 0.00 -0.05 -0.09 | 0.05 0.00 | -1.29 -1.31", "O6 | 1.62 1.98 -2.97 | -0.01 -0.01 -0.03 | 0.02 0.00 | -1.30 -1.31", "O7 | -1.63 1.98 -2.97 | 0.02 -0.01 -0.03 | 0.01 0.00 | -1.30 -1.31", "Zn4 | 0.00 -0.82 -4.95 | 0.00 0.00 -0.03 | 0.00 0.00 | 1.31 1.31"]}, "curves_in_HSE06": {"columns": "x | Q in u½Å | the cell's energy in eV above its own minimum, of Al_Zn–N_O(+1) | of Al_Zn–N_O(0). Brackets mark a point that the curve leaves out, as one charge's electrons are changing their state there or before it, and a dash one that wasn't obtained.", "points": ["-2.45 | -5.50 | 2.586 | (5.666)", "-1.77 | -3.97 | 1.388 | 4.061", "-1.14 | -2.56 | 0.591 | 2.626", "-0.54 | -1.21 | 0.136 | 1.454", "0.00 | 0.00 | 0.000 | 0.649", "0.25 | 0.56 | 0.030 | 0.375", "0.50 | 1.12 | 0.120 | 0.171", "0.75 | 1.69 | 0.271 | 0.044", "1.00 | 2.25 | 0.476 | 0.000", "1.45 | 3.26 | (0.910) | 0.155", "1.87 | 4.21 | – | 0.622", "2.28 | 5.13 | – | 1.427", "2.69 | 6.04 | – | 2.635"]}, "host_crystal": {"primitive_cell_Å": ["3.2354 0.0000 0.0000", "-1.6177 2.8020 0.0000", "0.0000 0.0000 5.2115"], "supercell_matrix": [[2, 4, -1], [1, -3, -1], [-4, -3, -1]], "nearest_image_Å": 12.4, "means_over_directions_in_r²SCAN": {"optical_permittivity": 4.36, "static_permittivity": 9.08, "mean_longitudinal_optical_phonon_meV": 70}, "masses_of_one_band_and_valley_in_HSE06": {"electron": {"density_of_states": 0.25, "harmonic_mean": 0.25}, "hole": {"density_of_states": 1.7, "harmonic_mean": 0.7}}}, "notes_on_the_results": {"notes_with_values_in_HSE06_unless_they_name_another_method": ["In the search for starts this pair at +1 lay above its separated parts at every Fermi level, so there it isn't bound, and would last only while they can't move.", "In r²SCAN the level lies outside the gap, so one of the two charges would give up its carrier to a band."]}, "run_times": ["HSE06 relaxation and search for lower electronic states in our DFT code, 3 runs (140 atoms): 23 to 30 s each on one H100.", "HSE06 in our DFT code: both charges' relaxations, the points of both curves, and the searches for lower electronic states (140 atoms): 192 s on one H100.", "HSE06 relaxation of the perfect supercell, and band edges in the primitive cell, in our DFT code (140 atoms): 13 s on one H200.", "HSE06 electron–phonon couplings with the band edges in our DFT code (140 atoms): 118 s on one H100.", "DD-r²SCAN in our DFT code: both charges' relaxations, the points of both curves, and the searches for lower electronic states (140 atoms): 236 s on one H100.", "DD-r²SCAN relaxation of the perfect supercell, and band edges in the primitive cell, in our DFT code (140 atoms): 17 s on one H200.", "HISS in our DFT code: both charges' relaxations, the points of both curves, and the searches for lower electronic states (140 atoms): 327 s on one H100.", "HISS relaxation of the perfect supercell, and band edges in the primitive cell, in our DFT code (140 atoms): 26 s on one H200.", "r²SCAN in our DFT code: both charges' relaxations, the points of both curves, and the searches for lower electronic states (140 atoms): 789 s on 32 vCPUs (Intel Xeon 6975P-C).", "r²SCAN relaxation of the perfect supercell, and band edges in the primitive cell, in our DFT code (140 atoms): 12 s on 32 vCPUs (AMD EPYC)."]}